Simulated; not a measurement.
{"formula": "Zr4MnFe3", "space_group": "P4/mmm", "property": "relaxed structure and formation energy", "method": {"name": "r²SCAN", "program": "dft", "known_error": "On magnetic metals in our tests, it missed measured formation enthalpies by 0.08 eV per atom and volumes by 2% on average. Its competing phases and elements may have used any of our builds. Put on one zero, their energies agreed within 0.13 meV per atom in nine of ten, but about one magnetic run in fifty ended in another state."}, "notes": ["A learned potential took the relaxation's first steps, and DFT finished it. No distortion of lower symmetry was looked for, except any that an order of spins or orbitals brings, so the crystal may be unstable against one.", "The hull is built from a list of measured and predicted phases of these elements, in the same method. Most of those were relaxed by a learned potential and then loosely by DFT, which in a few left the potential's cell as it was.", "In our tests the cohesive energies of 22 transition metals missed by 0.4 eV per atom on average, and a compound carries its elements' errors in proportion.", "The states at the Fermi level are averaged over about 0.1 eV.", "A label such as Zr1 counts that element's sites, in the structure's order.", "The formation energy is relative to ω-Zr (lower in r²SCAN than its usual form), antiferromagnetic δ-Mn (lower in r²SCAN than its usual form) and ferromagnetic bcc Fe.", "Our list of phases has no other structure of this formula, so none was compared.", "r²SCAN puts the magnetic metals Cr, Fe and Co too low in energy beside many of their compounds, so one that has been made can seem unstable, most of all where that element is among its competing phases. In our tests, the formation energies of CoSb, Co₂P, Zr₂Co, HfCo₂, FeGe, FeSi and Cr₃Si lay about 0.1 to 0.2 eV per atom above measured ones, but those of Pt's alloys with Cr or Fe (CrPt₃, FePt, FePt₃ and Fe₃Pt) lay about as far below.", "r²SCAN can give a metal moments that are too large, or that the real one lacks, and can choose the wrong order."], "structure": {"cell": {"a": 3.231, "c": 13.125}, "sites": [["Zr", "2g", 0, 0, 0.1371], ["Zr", "2g", 0, 0, 0.3785], ["Mn", "1c", 0.5, 0.5, 0], ["Fe", "1d", 0.5, 0.5, 0.5], ["Fe", "2h", 0.5, 0.5, 0.2527]], "relaxed_in": "r²SCAN", "before_relaxation": {"source": "a guess, made by putting other elements into a known structure and scaling its cell", "space_group": "P4/mmm", "cell": {"a": 3.163, "c": 12.665}, "sites": [["Zr", "2g", 0, 0, 0.1181], ["Zr", "2g", 0, 0, 0.3725], ["Mn", "1c", 0.5, 0.5, 0], ["Fe", "1d", 0.5, 0.5, 0.5], ["Fe", "2h", 0.5, 0.5, 0.2466]]}}, "values": {"formation_energy_eV_per_atom": -0.024, "energy_above_hull_meV_per_atom": 120, "cohesive_energy_eV_per_atom": 5.02, "band_gap_eV": 0.0, "states_at_fermi_level_per_eV_per_atom": 0.97, "unenhanced_sommerfeld_coefficient_mJ_per_K2_per_mol_of_atoms": 2.29, "density_g_per_cm3": 7.12, "volume_Å3_per_atom": 17.13, "magnetic_order": "ferrimagnetic", "kind_of_order_is_decided_in_this_method": true, "net_moment_μB_per_formula_unit": 4.95, "dimensions_of_bonding": 3, "is_polar": false, "nearest_neighbours_Å": {"Zr–Fe": 2.74, "Zr–Mn": 2.91}, "neighbours": {"Zr1": "4 Fe at 2.74 Å, 4 Mn at 2.91 Å and 6 Zr (1 at 3.17, 4 at 3.23 and 1 at 3.60 Å)", "Zr2": "8 Fe (4 at 2.79 and 4 at 2.82 Å) and 6 Zr (1 at 3.17, 1 at 3.19 and 4 at 3.23 Å)", "Mn": "8 Zr at 2.91 Å, 4 Mn at 3.23 Å and 2 Fe at 3.32 Å", "Fe1": "8 Zr at 2.79 Å and 6 Fe (4 at 3.23 and 2 at 3.25 Å)", "Fe2": "8 Zr (4 at 2.74 and 4 at 2.82 Å), 5 Fe (4 at 3.23 and 1 at 3.25 Å) and 1 Mn at 3.32 Å"}, "lowest_mixture_of_other_formulas": [{"formula": "ZrFe2", "space_group": "Fd-3m", "share_of_atoms": 0.562, "formation_energy_eV_per_atom": -0.199, "structure_is_from": "the Materials Project"}, {"formula": "Zr", "share_of_atoms": 0.25}, {"formula": "ZrMn2", "space_group": "P6_3/mmc", "share_of_atoms": 0.188, "formation_energy_eV_per_atom": -0.171, "structure_is_from": "the Materials Project"}], "energy_above_that_mixture_meV_per_atom": 120}, "run_times": {"relaxation_and_ground_state": ["The learned potential PET-OMat, first guess at the structure, which DFT may not use (8 atoms): 11 s on 4 vCPUs (AMD EPYC).", "r²SCAN single point, 3 runs (8 atoms, spin-polarised): from 27 s (72 k-points) to 37 s (324 k-points, light settings) on 4 vCPUs (AMD EPYC), summing to 94 s.", "r²SCAN relaxation, 7 runs (spin-polarised): from 16 s (8 atoms, 288 k-points, 8 steps) to 99 s (32 atoms, 64 k-points, 7 steps) on 16 vCPUs (AMD EPYC), summing to 4.7 min.", "r²SCAN single point, 13 runs (spin-polarised): from 13 s (8 atoms, 256 k-points, light settings) to 43 s (8 atoms, 768 k-points) on 4 vCPUs (AMD EPYC), summing to 4.8 min.", "r²SCAN single point, 11 runs (spin-polarised): from 13 s (16 atoms, 216 k-points, light settings) to 98 s (32 atoms, 192 k-points) on 16 vCPUs (AMD EPYC), summing to 6.2 min.", "r²SCAN single point with band energies (8 atoms, 768 k-points, bands at 175 k-points, spin-polarised): 22 s on 16 vCPUs (AMD EPYC).", "Together these used 3.4 vCPU-hours."]}}